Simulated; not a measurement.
{"formula": "Zr5Fe2Au", "space_group": "I4/mcm", "property": "magnetic ground state among collinear orders", "method": {"name": "r²SCAN", "program": "dft", "known_error": "On metals of V to Ni other than oxides and halides in our tests, it told rightly whether a magnet has a net moment or is an antiferromagnet in 82 of 96, made strong magnets' net moments 14% too large on average, and gave moments to 13 of 22 that have no magnetic order. Its competing phases and elements may have used any of our builds. Put on one zero, their energies agreed within 0.13 meV per atom in nine of ten, but about one magnetic run in fifty ended in another state."}, "notes": ["The moments are spins alone, and a site's is that within a sphere whose radius is about 0.4 of its atom's shortest bond.", "A label such as Zr2 counts that element's sites, in the structure's order.", "The values with spin–orbit coupling rest on a further run, with no atom moved and the spins started along c. All the others leave it out.", "r²SCAN puts the magnetic metals Cr, Fe and Co too low in energy beside many of their compounds, so one that has been made can seem unstable, most of all where that element is among its competing phases.", "Plain r²SCAN's moments in the antiferromagnetic metals that we tested were about right where the measured ones are large, but 1 to 2 μB too high where those are about 2 μB or less. Plain r²SCAN also gives moments, small or large, to many metals that have no magnetic order."], "caution": "Some of these results are doubtful; see the notes after them.", "structure": {"cell": {"a": 7.321, "c": 11.538}, "sites": [["Zr", "4c", 0, 0, 0], ["Zr", "16l", 0.1555, 0.6555, 0.1422], ["Fe", "8h", 0.3669, 0.8669, 0], ["Au", "4a", 0, 0, 0.25]], "relaxed_in": "r²SCAN", "starting_structure": "a calculated one from the Alexandria database"}, "values": {"magnetic_order": "antiferromagnetic", "kind_of_order_is_decided_in_this_method": true, "net_moment_μB_per_formula_unit": 0.0, "site_moments_μB": {"Zr2": [0.25, -0.25, 0.08, -0.08], "Fe": [2.08, -2.08, 1.99, -1.99]}, "with_spin_orbit": {"sizes_of_spin_moments_μB": {"Zr": {"from": 0.0, "to": 0.25}, "Fe": 2.03}}, "without_it_on_the_same_k_points": {"sizes_of_spin_moments_μB": {"Zr": {"from": 0.0, "to": 0.25}, "Fe": 2.04}}, "list_of_orders": [{"order": "spins opposed in none of the Fe–Fe pairs at 2.74 Å, none at 4.02 Å and all at 6.15 Å", "energy_meV_per_magnetic_atom": -9.6}, {"order": "the ground state's order (spins opposed in none of the Fe–Fe pairs at 2.74 Å, half at 4.02 Å and none at 6.15 Å)", "energy_meV_per_magnetic_atom": -7.7}, {"order": "spins opposed in none of the Fe–Fe pairs at 2.74 Å, all at 4.02 Å and none at 6.15 Å", "energy_meV_per_magnetic_atom": -0.7}, {"order": "parallel spins", "energy_meV_per_magnetic_atom": 0}, {"order": "spins opposed in all of the Fe–Fe pairs at 2.74 Å, half at 4.02 Å and half at 6.15 Å", "energy_meV_per_magnetic_atom": 37}]}, "ground_state": {"method": "r²SCAN", "program": "dft", "energy_above_hull_meV_per_atom": 104}, "notes_on_the_results": {"notes": ["By their coarse meshes of k-points, the list's energies can be several meV off.", "Spins are parallel out to 2.76 Å, and opposed in half of the Fe–Fe pairs at 4.04 Å and in all at 5.71 Å. The spins form (110) layers 1.4 to 2.4 Å apart, three up and three down.", "This is the lowest state found from 17 collinear starts. The list's distances and energies, per Fe, are from rougher runs with fewer k-points, on the structure relaxed from parallel spins. With the two compared states relaxed and with the full k-points, this state lies 15.1 meV per Fe below parallel spins. The order that is lowest in the list has no final run to set against this one, so the pattern of the opposed spins is in doubt. The list leaves out further states, from +7.1 up.", "In its magnetic order, a distortion strains the crystal by up to 0.4% and shifts atoms by up to 0.02 Å, which is averaged out in the structure that is given."]}}